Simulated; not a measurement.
{"formula": "Sr3V2O6", "space_group": "P-1", "property": "relaxed structure and formation energy", "method": {"name": "r²SCAN+U (U = 1 eV on V)", "program": "dft", "known_error": "On oxides and halides with a U in our tests, it missed measured formation enthalpies by 0.03 eV per atom and volumes by 1% on average. Its competing phases and elements may have used any of our builds. Put on one zero, their energies agreed within 0.13 meV per atom in nine of ten, but about one magnetic run in fifty ended in another state."}, "notes": ["A learned potential took the relaxation's first steps, and DFT finished it. No distortion of lower symmetry was looked for, except any that an order of spins or orbitals brings, so the crystal may be unstable against one.", "The hull is built from a list of measured and predicted phases of these elements, in the same method. Most of those were relaxed by a learned potential and then loosely by DFT, which in a few left the potential's cell as it was.", "The energies of the metals with a U, and of O₂, F₂ and Cl₂, each have a shift that is fitted to measured formation enthalpies.", "A label such as Sr1 counts that element's sites, in the structure's order.", "The formation energy is relative to fcc Sr (ferromagnetic in r²SCAN, unlike the real metal; the moments lower that metal by about 8 meV per Sr atom), V's fitted energy and O₂'s fitted energy.", "Its gap is called direct or indirect in the zone of the magnetic cell, which is twice as large as the crystal's primitive cell and folds its bands.", "In our tests on oxides, the gap in r²SCAN with a U missed measured ones by 0.5 eV on average, and was about as often too wide as too narrow.", "r²SCAN+U can choose the wrong magnetic order, or give one to a crystal that really has none.", "With a U, an order of the d orbitals can distort a crystal far more than it really does."], "caution": "Some of these results are doubtful; see the notes after them.", "structure": {"cell": {"a": 6.612, "b": 6.648, "c": 6.663, "alpha": 93.15, "beta": 93.22, "gamma": 93.22}, "sites": [["Sr", "2i", 0.117, 0.7449, 0.3833], ["Sr", "2i", 0.2485, 0.6149, 0.8854], ["Sr", "2i", 0.3819, 0.1181, 0.7536], ["V", "1a", 0, 0, 0], ["V", "1h", 0.5, 0.5, 0.5], ["V", "2i", 0.2519, 0.2447, 0.2533], ["O", "2i", 0.0227, 0.8972, 0.7106], ["O", "2i", 0.0973, 0.2864, 0.9686], ["O", "2i", 0.2128, 0.4044, 0.5339], ["O", "2i", 0.2886, 0.9688, 0.0971], ["O", "2i", 0.4005, 0.528, 0.2132], ["O", "2i", 0.4769, 0.7904, 0.6019]], "relaxed_in": "r²SCAN+U (U = 1 eV on V)", "before_relaxation": {"source": "a guess, made by putting other elements into another crystal's structure, and relaxing or resizing it with learned potentials", "space_group": "R-3c", "cell": {"a": 9.646, "c": 10.837}, "sites": [["Sr", "18e", 0.3675, 0, 0.25], ["V", "6a", 0, 0, 0.25], ["V", "6b", 0, 0, 0], ["O", "36f", 0.0176, 0.1664, 0.3806]]}}, "values": {"formation_energy_eV_per_atom": -2.886, "energy_above_hull_meV_per_atom": 0, "band_gap_eV": 1.08, "gap_is_direct": false, "least_direct_gap_eV": 1.12, "density_g_per_cm3": 5.25, "volume_Å3_per_atom": 13.25, "magnetic_order": "antiferromagnetic", "kind_of_order_is_decided_in_this_method": true, "net_moment_μB_per_formula_unit": 0.0, "dimensions_of_bonding": 3, "is_polar": false, "nearest_neighbours_Å": {"V–O": 2.0, "Sr–O": 2.45}, "neighbours": {"Sr1, Sr2 and Sr3": "8 O at 2.45 to 2.75 Å", "V1 and V2": "6 O at 2.00 to 2.03 Å [VO₆ octahedron, angles 82 to 98°]", "V3": "6 O at 2.02 to 2.14 Å [VO₆ trigonal prism]", "O1, O2, O3, O4, O5 and O6": "2 V at 2.00 to 2.14 Å (82 to 84° apart) and 4 Sr at 2.45 to 2.75 Å"}, "shortest_distances_of_other_pairs_Å": {"V–V": 2.71, "Sr–V": 3.17, "Sr–Sr": 3.54}, "lowest_mixture_of_other_formulas": [{"formula": "Sr16V8O31", "space_group": "P-1", "share_of_atoms": 0.82, "formation_energy_eV_per_atom": -2.985, "structure_is_from": "the Materials Project"}, {"formula": "Sr16V12O39", "space_group": "P1", "share_of_atoms": 0.143, "formation_energy_eV_per_atom": -2.97, "structure_is_from": "the Materials Project"}, {"formula": "V", "share_of_atoms": 0.037}], "energy_above_that_mixture_meV_per_atom": -13}, "notes_on_the_results": {"notes": ["The crystal's structure is within 0.1 Å of space group C2/c.", "The crystal's relaxation began in space group R-3c with 22 atoms in the primitive cell, and didn't keep that symmetry.", "Through its 8 O, each Sr shares faces with 4 Sr and 2 V, edges with 4 Sr and 3 V, and corners with 4 Sr and 4 V. Through their 6 O, V1 and V2 each share faces with 6 Sr and 2 V, and corners with 6 Sr. Through its 6 O, V3 shares faces with 2 V, edges with 9 Sr, and corners with 6 Sr.", "Another structure of this formula, one built by analogy with a form of Sr₃Co₂O₆, in space group R-3c, lies 1 meV per atom above the crystal, which counts as a tie, and has nearly the same volume.", "The lowest calculated mixture of competing phases rests on the fitted energy of V, with which that metal's compounds are usually off by 0.1 eV for each of its atoms, and seldom by over 0.3. Alloys and other metal-rich compounds of V are left out in r²SCAN+U, and one of them might lower the mixture.", "Occupations of the d shells' natural orbitals, out of 1 for each spin, with U = 1 eV on V: V3, majority 0.98, 0.91, 0.27 × 2, 0.19 and minority 0.20 × 2, 0.13, 0.09 × 2; V1, majority 0.98, 0.96, 0.27, 0.26, 0.20 and minority 0.24, 0.23, 0.12, 0.09, 0.08; V2, majority 0.97, 0.96, 0.27, 0.25, 0.20 and minority 0.24, 0.22, 0.12, 0.09, 0.08.", "The electrons with a U may settle in several states, and this is the lowest that a search found in this cell. The orbitals with a U have less symmetry than the starting structure, and the atoms were free to follow."]}, "run_times": {"relaxation_and_ground_state": ["The learned potential PET-OMat, first guess at the structure, which DFT may not use (22 atoms): 10 s on 4 vCPUs (AMD EPYC).", "r²SCAN+U single point (22 atoms, 54 k-points, spin-polarised): 30 s on 4 vCPUs (AMD EPYC).", "r²SCAN+U search for the lowest filling of the orbitals, 3 runs (22 atoms, spin-polarised, light settings): from 1.8 min to 5.5 min (both of those: 12 k-points) on 4 vCPUs (AMD EPYC), summing to 11 min.", "r²SCAN+U search for the lowest filling of the orbitals (44 atoms, 6 k-points, spin-polarised, light settings): 35 s on 16 vCPUs (AMD EPYC).", "r²SCAN+U single point, 12 runs (22 atoms): from 23 s (36 k-points, light settings) to 3.2 min (54 k-points, spin-polarised) on 4 vCPUs (AMD EPYC), summing to 13 min.", "r²SCAN+U single point, 16 runs (spin-polarised): from 10 s (22 atoms, 48 k-points, light settings) to 34 s (44 atoms, 24 k-points, light settings) on 16 vCPUs (AMD EPYC), summing to 5.4 min.", "r²SCAN+U relaxation, 6 runs (spin-polarised): from 18 s (22 atoms, 36 k-points, 3 steps) to 8.9 min (44 atoms, 64 k-points, 15 steps) on 16 vCPUs, summing to 14 min.", "r²SCAN+U single point with band energies, 2 runs (44 atoms, 64 k-points, spin-polarised): 2.9 min (bands at 51 k-points) and 3.2 min (bands at 84 k-points) on 16 vCPUs (AMD EPYC).", "Together these used 8.6 vCPU-hours."]}}